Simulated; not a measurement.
{"property": "binding of a point defect to a dislocation", "host": "AlN", "host_structure": "wurtzite", "dislocation": "perfect basal screw dislocation", "burgers_vector": "1/3⟨11-20⟩, 3.11 Å long", "line": "⟨11-20⟩", "form": "shuffle set, in the middle of a six-membered ring (rings as seen along the line)", "defect": "Ni in place of Al", "series": ["Substitutes for Al, and its vacancy, at the perfect basal screw dislocation (shuffle set) in AlN, by defect", "Ni in place of Al at the dislocations of AlN, by dislocation"], "definition": "The defect's energy in the perfect crystal less that at its best place found at the core, each over the same cell without it, so that a positive value means attraction. The defect is defined by the atoms added and removed, and may take any shape. The main value has the Fermi level at the middle of each method's own gap, and on each side the charge that HSE06 makes stable there, among those found. The cores' own bands keep their filling.", "cell": "A periodic cell of 576 atoms, 12.4 Å long along the line, has two straight dislocations of opposite sign. Each lies 15 Å from the nearest other, and the cell was strained to cancel its mean stress, except along the line. They were begun undissociated, and the cell is too small for widely split partials. One dislocation takes the defect.", "method": "Plane-wave PAW DFT in our DFT code, at 0 K, with no vibrations or spin–orbit coupling. Every run has a cutoff of 330 eV (the middle of its fade, and below the program's default for many elements) and Gaussian smearing of 0.01 eV. r²SCAN relaxed the structures, at its own lattice. The values in HSE06 and a dielectric-dependent r²SCAN hybrid (23.6% exact exchange, which is 1/ε∞ in r²SCAN) are single points on those. Each supercell's energy follows our DFT code's search for lower electronic states, magnetic ones included. The reference is a perfect supercell of 576 atoms with the same length along the line. Forces are under 0.02 eV/Å, at the k-point (¼, ¼, ¼). Charged cells have Kumagai and Oba's correction, with r²SCAN's static permittivity (a mean of 8.2), and the two cells are aligned by the potential at the atoms farthest from the cores. A charge counts only where our own test finds its carriers bound to the defect, and not spread through the cell or along a core. A carrier that only a hybrid's own relaxation would trap is missed.", "search": "At the core the learned potential PET-OMat made 57 relaxations, from unlike sites and from random leaps. At each charge of the main search another learned potential relaxed 35 starts. DFT relaxed 12 structures: the lowest of those and some sites picked for their strain or bonding, and at other charges its own lowest. The perfect crystal was searched likewise, with 8 in DFT.", "known_errors": "This kind of calculation missed its small check against measurements. In Si, r²SCAN binds neutral O 44% and neutral B 90% more strongly than measured, and neutral Au 53% more weakly, though measurements average over sites. A weaker check of sites, mostly against images of nitride alloys, passed with 9 of 10: in eight cases in GaN, AlN and diamond (four from one experiment) r²SCAN puts the solute on the observed side of the core, as its size alone would, and in GaN it picks the dislocation that gathers more Al, but not the one that gathers more Mg. Binding energies in other hosts, and the charge levels, are unchecked. In 15 repeats, a cell with 1.8 times the atoms changed r²SCAN's binding by 0.025 eV (3%) on average, and by up to 0.08 eV (20%) for a charged dopant in GaAs. In 5, a longer line changed it by 0.016 eV (1%) on average. In 29 random cases, two searches from different seeds, one twice as wide and neither with exchanges of atoms, gave main values within 0.05 eV in 25. For a vacancy and an interstitial in SiC they differed by 0.6 and 0.7 eV (19 and 66%). In 6 cases the energy at some charge differed by over 0.1 eV, so the other charges and the levels are less sure. On 67 bindings in 14 semiconductors, r²SCAN in VASP differed by 0.024 eV (2%) on average, and at most by 0.18 eV (43%), for Cu in InP. That leaves out five in which VASP ended in another spin state, and those in which it gave no value. In 58 tests of r²SCAN, PBEsol and RPBE on small cells, these settings gave forces within 0.5% of those at 600 eV with the default cores.", "charge": {"at_the_core": -1, "in_the_perfect_crystal": -1}, "binding_energy_eV": {"r²SCAN": 1.2, "HSE06": 1.14, "dielectric-dependent r²SCAN hybrid": 1.15}, "agreement": "All find attraction. They span 0.06 eV, or 5% of their mean size.", "by_charge": {"+1": {"r²SCAN at the core": "4 N at 1.86–2.10 Å, 0.0 μB", "r²SCAN in the perfect crystal": "4 N at 1.90 Å, 2.0 μB", "binding_eV": {"r²SCAN": 1.11, "HSE06": 1.03}}, "0": {"r²SCAN at the core": "4 N at 1.94–2.13 Å, 1.0 μB", "r²SCAN in the perfect crystal": "4 N at 1.94–1.95 Å, 3.0 μB", "binding_eV": {"r²SCAN": 0.79, "HSE06": 0.63}}, "−1": {"r²SCAN at the core": "4 N at 2.01–2.17 Å, 2.0 μB", "r²SCAN in the perfect crystal": "4 N at 2.00–2.03 Å, 2.0 μB", "binding_eV": {"r²SCAN": 1.2, "HSE06": 1.14}}, "−2": {"r²SCAN at the core": "4 N + 1 Al at 2.05–2.48 Å, 1.0 μB", "r²SCAN in the perfect crystal": "4 N at 2.01–2.30 Å, 1.0 μB", "binding_eV": {"r²SCAN": 1.74, "HSE06": 1.69}}, "−3": {"r²SCAN at the core": "not calculated", "r²SCAN in the perfect crystal": "4 N + 1 Al at 1.93–2.41 Å, 0.0 μB, and metastable, as freeing carriers to a band gains 0.37 eV"}}, "charge_levels": {"about": "Transitions between the charges that count, in eV above the perfect crystal's valence edge, so with no shallow, hydrogen-like ones. HSE06 has only the charges that r²SCAN makes stable, or nearly so, in or near its gap, at the core or in the crystal. The core's are given only within the window in which the clean core stays neutral, as judged by the clean array's bands and by opening a bond to trap two carriers, with like trials of one. Here it's narrowed by a deeper trap, which separate runs found by relaxing a guest's charged form without the guest.", "r²SCAN": {"crystal's_gap": 4.91, "in_the_perfect_crystal": {"+1/0": 0.12, "0/−1": 2.01, "−1/−2": 4.16}, "window": [0.28, 4.6], "at_the_core": {"+1/0": 0.43, "0/−1": 1.6, "−1/−2": 3.62}, "binding_eV_with_the_Fermi_level_at_the_window's_ends": [0.94, 1.74]}, "HSE06": {"crystal's_gap": 5.59, "in_the_perfect_crystal": {"+1/0": 0.19, "0/−1": 2.21, "−1/−2": 4.77}, "window": [0.27, 5.17], "at_the_core": {"+1/0": 0.59, "0/−1": 1.69, "−1/−2": 4.23}, "binding_eV_with_the_Fermi_level_at_the_window's_ends": [0.95, 1.69]}}, "by_place": {"about": "r²SCAN's binding at each unlike place that it relaxed, with the charge 0 there and in the perfect crystal.", "columns": ["x from the core's middle (Å)", "y", "the clean site's volume (% over the crystal's)", "nearest atoms", "binding (eV)"], "rows": [[0.9, -1.0, 3.4, "4 N at 1.94–2.13 Å, with 1 μB, for 3 in the crystal", 0.79], [-0.8, 1.7, 2.7, "4 N at 1.88–2.12 Å", 0.54], [-1.7, -0.8, 0.8, "4 N at 1.88–2.13 Å", 0.53], [1.9, 1.7, -0.3, "4 N at 1.93–2.01 Å", 0.36], [7.3, 6.6, 0.0, "4 N at 1.94–1.95 Å", 0.01, "between the dislocations"]]}, "structures_in_r²SCAN": {"about": "Of the main states. Atoms are given in Å from the guest, with z along the line, and at the core y normal to (0001). The crystal's nearest neighbours are 1.89 Å apart. A Löwdin charge depends on its basis, and suits only a comparison of the two places.", "clean_core": {"period_ang": 3.11, "in_6.21_ang_of_line": {"rings_of_3_4_5_or_7_atoms": {}, "atoms_without_their_four_usual_neighbours": {}}, "shortest_and_longest_bonds_ang": {"Al–N": [1.84, 2.08]}, "least_and_greatest_bond_angle_deg": [91, 133]}, "at_the_core": {"ang_from_the_core's_middle": 1.3, "clean_site's_Voronoi_volume_percent_over_the_crystal's": 3.4, "clean_site's_neighbours": {"N": 4}, "electron's_potential_energy_at_the_clean_site_over_the_far_atoms'_eV": -0.65, "nearest_atoms": "4 N at 2.01–2.17 Å", "ang_off_its_site": 0.1, "host_atoms_that_moved_over_0.3_bonds": 0, "Lowdin_charge_e": 1.21, "moment_added_to_the_cell_muB": 2.0, "guest's_Hirshfeld_moment_muB": 1.54, "charge_correction_eV": 0.12, "atoms": ["Ni 0.00 0.00 0.00", "N 1.09 -0.52 1.60", "N 1.02 -0.56 -1.70", "N -1.79 -0.54 -1.06", "N -0.01 2.06 0.69", "Al -2.66 0.10 0.43", "N -1.67 -0.51 2.18", "Al 0.93 2.50 -0.89", "Al 0.99 -2.37 1.33", "N 0.04 -2.99 -0.28", "Al -1.74 -2.39 -0.74", "Al 0.05 0.07 3.05", "Al 2.73 0.06 -1.42", "Al 0.00 0.04 -3.15", "Al 0.98 -2.41 -1.80", "N -0.02 1.97 -2.51", "Al 2.80 0.09 1.70", "Al -1.74 2.57 1.32", "N -2.74 1.97 -0.12"]}, "in_the_perfect_crystal": {"nearest_atoms": "4 N at 2.00–2.03 Å", "ang_off_its_site": 0.04, "host_atoms_that_moved_over_0.3_bonds": 0, "Lowdin_charge_e": 1.26, "moment_added_to_the_cell_muB": 2.0, "guest's_Hirshfeld_moment_muB": 1.59, "charge_correction_eV": 0.12, "atoms": ["Ni 0.00 0.00 0.00", "N 1.91 -0.60 0.01", "N -1.01 -0.59 -1.64", "N -1.00 -0.59 1.64", "N -0.04 2.03 0.00", "Al 1.77 -2.45 0.00", "Al -0.94 -2.45 -1.55", "Al -0.94 -2.45 1.56", "N -0.04 -3.05 0.00", "Al 1.75 2.50 0.00", "Al 2.67 0.02 -1.55", "Al -0.94 2.50 -1.54", "Al -0.94 2.50 1.55", "Al 2.67 0.02 1.56", "Al -0.05 0.02 -3.09", "Al -0.05 0.02 3.10", "Al -2.73 0.03 -1.55", "Al -2.73 0.03 1.55"]}}, "run_times": ["r²SCAN relaxation of the host alone in the dipole's cell, with a search for lower electronic states, in our DFT code (576 atoms): 324 s on 16 vCPUs (AMD EPYC).", "a search of a defect's sites and shapes, with the learned potential PET-OMat, 2 runs (576 atoms): 171 to 241 s each on 16 vCPUs (AMD EPYC, Intel Xeon).", "r²SCAN relaxation of the defect in the dipole's cell, with a search for lower electronic states, in our DFT code, 12 runs (576 atoms): 28 to 116 s each on one H100.", "relaxations with a learned potential, and not DFT, 9 runs (576 atoms): 4 to 11 s each on one shared H100.", "HSE06 single point of the defect in the dipole's cell, with a search for lower electronic states, in our DFT code, 5 runs (576 atoms): 46 to 99 s each on one H100.", "HSE06 single point of the host alone in the dipole's cell, with a search for lower electronic states, in our DFT code (576 atoms): 27 s on one H200.", "r²SCAN relaxation of carriers that the clean core traps, in the dipole's cell, with a search for lower electronic states, in our DFT code, 4 runs (576 atoms): 396 to 1,771 s each on 16 vCPUs (AMD EPYC, Intel Xeon).", "HSE06 single point of carriers that the clean core traps, in the dipole's cell, with a search for lower electronic states, in our DFT code (576 atoms): 1,418 s on 32 vCPUs (AMD EPYC).", "dielectric-dependent r²SCAN hybrid single point of the defect in the dipole's cell, with a search for lower electronic states, in our DFT code (576 atoms): 127 s on one H100.", "dielectric-dependent r²SCAN hybrid single point of the host alone in the dipole's cell, with a search for lower electronic states, in our DFT code (576 atoms): 50 s on one H200.", "r²SCAN relaxation of the host alone in the perfect supercell, with a search for lower electronic states, in our DFT code (576 atoms): 280 s on 16 vCPUs (AMD EPYC).", "r²SCAN relaxation of the defect in the perfect supercell, with a search for lower electronic states, in our DFT code, 8 runs (576 atoms): 29 to 61 s each on one H100.", "HSE06 single point of the defect in the perfect supercell, with a search for lower electronic states, in our DFT code, 5 runs (576 atoms): 44 to 194 s each on one H100.", "HSE06 single point of the host alone in the perfect supercell, with a search for lower electronic states, in our DFT code (576 atoms): 33 s on one H100.", "dielectric-dependent r²SCAN hybrid single point of the defect in the perfect supercell, with a search for lower electronic states, in our DFT code (576 atoms): 310 s on one H100.", "dielectric-dependent r²SCAN hybrid single point of the host alone in the perfect supercell, with a search for lower electronic states, in our DFT code (576 atoms): 37 s on one H200."]}